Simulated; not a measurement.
{"formula": "Mg15Co", "space_group": "P-6m2", "property": "Bader charges", "method": {"name": "r²SCAN, with Bader's analysis of the density", "program": "our DFT code", "known_error": "In our tests on over 100 crystals, our DFT code's and VASP's mean charges of an element differed by 0.01 e in the median, and by about 0.3 e at most, in perchlorates, where our DFT code's match a calculation with all the electrons."}, "notes": ["A Bader charge is not an oxidation state: in a salt it's usually smaller, and in an alloy it also counts how the atoms share the space.", "Our own script averages the atoms' charges, and gives any maximum of the density on a bond between two like atoms of a non-metal or metalloid to those atoms.", "Electrons between the atoms, as in an electride, count as an atom's unless the density has a maximum there.", "The remaining notes are on the crystal's structure and ground state.", "r²SCAN puts the magnetic metals Cr, Fe and Co too low in energy beside many of their compounds, so one that has been made can seem unstable, most of all where that element is among its competing phases.", "r²SCAN can give a metal moments that are too large, or that the real one lacks, and can choose the wrong order."], "caution": "Some of these results are doubtful; see the notes after them.", "values": {"mean_charges_e": {"Mg": null, "Co": -4.61}, "mean_basin_volumes_Å3": {"Mg": 14.9, "Co": 60.5}, "electrons_outside_the_atoms_per_formula_unit": null}, "structure": {"cell": {"a": 6.28, "c": 10.074}, "sites": [["Mg", "1a", 0, 0, 0], ["Mg", "2h", "1/3", "2/3", 0.2467], ["Mg", "3j", 0.5018, 0.4982, 0], ["Mg", "3k", 0.4978, 0.5022, 0.5], ["Mg", "6n", 0.8377, 0.1623, 0.2618], ["Co", "1b", 0, 0, 0.5]], "relaxed_in": "r²SCAN", "starting_structure": "a calculated one from the Alexandria database"}, "ground_state": {"method": "r²SCAN", "program": "our DFT code", "energy_above_hull_meV_per_atom": 64, "magnetic_order": "ferromagnetic", "kind_of_order_is_decided_in_this_method": false}, "notes_on_the_results": {"notes": ["The density has maxima away from the nuclei, whose 6.11 electrons per formula unit belong to no atom.", "Some are so faint that a small change of the density could remove them. Mg has +0.71 e with them and about +0.36 without, so its charge is not settled.", "The basins leave out 17% of the cell, where the density is under 0.001 electrons per bohr³ or belongs to no atom.", "The remaining notes are on the crystal's structure and ground state.", "A distortion to a lower symmetry strains the crystal by up to 0.5% and shifts atoms by up to 0.03 Å, which is averaged out in the structure that is given."]}, "run_times": {"this_property": ["Our DFT code, r²SCAN single point with Bader charges (32 atoms, 320 k-points, spin-polarised): 11 min on 16 vCPUs (AMD EPYC)."]}}